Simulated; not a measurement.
{"formula": "Sr4IrO6", "space_group": "R-3c", "property": "vacancy", "of": {"defect": "Ir vacancy", "charge": 0}, "method": {"name": "r²SCAN supercell, relaxed in a fixed cell", "program": "dft", "known_error": "In 25 pure metals the vacancy's energy was 0.3 eV from the measured one on average and up to 1.1 eV off, and five vacancies other than O's in compounds with a gap were 0.2 to 1.1 eV too low; no alloy or metallic compound was checked, and of magnetic compounds only two oxides, whose O vacancies were 0.3 and 0.9 eV too high."}, "notes": ["Only the neutral defect was calculated, though in a crystal with a gap a charged one may cost less.", "The values leave out spin–orbit coupling.", "The remaining notes are on the crystal's structure and ground state.", "The magnetic orders were compared without spin–orbit coupling, which is strong on Ir, and can change which is lowest.", "r²SCAN can choose the wrong magnetic order, or give one to a crystal that really has none."], "caution": "The crystal's structure or ground state is in some doubt; see the notes after the results.", "structure": {"cell": {"a": 9.759, "c": 11.85}, "sites": [["Sr", "6a", 0, 0, 0.25], ["Sr", "18e", 0.3659, 0, 0.25], ["Ir", "6b", 0, 0, 0], ["O", "36f", 0.0269, 0.1846, 0.4008]], "relaxed_in": "r²SCAN", "starting_structure": "a measured one from the Crystallography Open Database"}, "values": {"formation_energy_with_its_atom_put_in_its_element_eV": null, "element_as": null, "change_of_net_moment_muB": null}, "ground_state": {"method": "r²SCAN", "program": "dft", "energy_above_hull_meV_per_atom": 0, "magnetic_order": "ferromagnetic", "kind_of_order_is_decided_in_this_method": false}, "notes_on_the_results": {"notes": ["Its energy isn't settled. It changes the moments of atoms over 5.0 Å away by up to 0.3 μB, so the supercell has left the crystal's magnetic state. In a supercell of 88 atoms that repeats every 11.9 Å, the calculation gave 2.57 eV for the vacancy, against fcc Ir (space group Fm-3m). That is after 0.04 eV was taken off, by an estimate, for electrons or holes that crowd the bands. The vacancy is set against the supercell relaxed without it, which lies 0.03 eV above the undistorted crystal. The cell's net moment changed by +3.00 μB. A lone vacancy's energy in this crystal may be very different, so nothing here counts as a value. A learned potential (PET-OMat) gave DFT its first guess. Six further starting structures for DFT had a new bond or two between the vacancy's anions. Those gave no clearly lower form.", "The remaining notes are on the crystal's structure and ground state.", "The magnetic order is undecided, since the lowest states are too close to rank with confidence.", "The gap depends on the order: in r²SCAN and on the same k-points, another state, with opposed spins and no net moment, has a gap that is 0.13 eV wider.", "A distortion to a lower symmetry strains the crystal by up to 0.9% and shifts atoms by up to 0.04 Å, which is averaged out in the structure that is given.", "Without a U, the gap in r²SCAN of a compound with moments on an open d shell can be several times too narrow."]}, "run_times": {"this_property": ["The learned potential PET-OMat, relaxations of a supercell with a vacancy (87 atoms, 1 defect position): 33 s on 16 vCPUs (Intel Xeon).", "r²SCAN relaxation in a fixed cell, 9 runs (8 k-points, spin-polarised): from 2.2 min (87 atoms, 8 steps) to 9.4 min (87 atoms, 24 steps) on 16 vCPUs (AMD EPYC), summing to 36 min.", "r²SCAN single point, 14 runs (spin-polarised): from 60 s (87 atoms, 8 k-points) to 3.2 min (87 atoms, 36 k-points) on 16 vCPUs (AMD EPYC), summing to 23 min.", "r²SCAN single point, 2 runs (22 atoms, spin-polarised): 23 s (32 k-points) and 43 s (144 k-points) on 4 vCPUs.", "Together these used 16 vCPU-hours.", "Its runs, timed or not, include those on the perfect crystal, but not any shared ones behind its element's energy."]}}